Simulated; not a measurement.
{"formula": "Mg30ZnCoO32", "space_group": "P4/mmm", "property": "band gap", "method": {"name": "HSE06, without phonons or spin–orbit coupling", "program": "dft", "known_error": "In our tests on 44 magnetic insulators of 3d metals, HSE06 missed the measured gap, mostly an edge of absorption, by 0.7 eV on average, and was usually too wide."}, "notes": ["Whether the gap is direct is left open, since the calculated cell is nearly 32 copies of a smaller one, whose bands it folds together.", "Excitations within a partly filled d shell can absorb light far below this gap.", "The remaining notes are on the crystal's structure and ground state.", "r²SCAN+U can choose the wrong magnetic order, or give one to a crystal that really has none."], "caution": "The crystal's structure or ground state is in some doubt; see the notes after the results.", "values": {"band_gap_eV": 4.71, "gap_type": null, "least_direct_gap_eV": null, "sizes_of_the_largest_moments_within_atomic_spheres_μB": {"Co": 2.61}}, "structure": {"cell": {"a": 8.417, "c": 8.417}, "sites": [["Mg", "1a", 0, 0, 0], ["Mg", "1b", 0, 0, 0.5], ["Mg", "2e", 0, 0.5, 0.5], ["Mg", "2f", 0, 0.5, 0], ["Mg", "4j", 0.2501, 0.2501, 0], ["Mg", "4k", 0.2502, 0.2502, 0.5], ["Mg", "8s", 0.2501, 0, 0.25], ["Mg", "8t", 0.2501, 0.5, 0.25], ["Zn", "1c", 0.5, 0.5, 0], ["Co", "1d", 0.5, 0.5, 0.5], ["O", "2g", 0, 0, 0.25], ["O", "2h", 0.5, 0.5, 0.2498], ["O", "4i", 0, 0.5, 0.25], ["O", "4l", 0.2498, 0, 0], ["O", "4m", 0.2498, 0, 0.5], ["O", "4n", 0.247, 0.5, 0], ["O", "4o", 0.2469, 0.5, 0.5], ["O", "8r", 0.2504, 0.2504, 0.25]], "relaxed_in": "r²SCAN+U (U = 2.3 eV on Co)", "starting_structure": "a calculated one from the Materials Project"}, "ground_state": {"method": "r²SCAN+U", "program": "dft", "energy_above_hull_meV_per_atom": 3, "band_gap_eV": 3.35, "magnetic_order": "ferromagnetic", "kind_of_order_is_decided_in_this_method": false}, "notes_on_the_results": {"notes": ["The remaining notes are on the crystal's structure and ground state.", "The magnetic order is undecided, since the lowest states are too close to rank with confidence. The spins lie 8.4 Å or more apart and hardly couple, so they would be paramagnetic at all but the lowest temperatures."]}, "run_times": {"this_property": ["HSE06 single point with band energies (64 atoms, 12 k-points, bands at 4 k-points, spin-polarised): 4.5 min on 32 vCPUs (Intel Xeon)."]}}